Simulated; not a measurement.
{"formula": "Sr2Cu4Zn5", "space_group": "C2/m", "property": "plasma frequency and Fermi velocity", "method": {"name": "r²SCAN", "program": "The DFT code and BoltzTraP2 26.3.1", "known_error": "In our tests on 28 metals, its plasma frequencies missed the measured ones by 13% in the median and were mostly too high, most of all in the magnets Fe and FeSn, at 1.7 and 2.6 times the measured."}, "notes": ["BoltzTraP2 interpolated the bands from 5560 irreducible k-points. The sums over the Fermi surface are at 300 K, without spin–orbit coupling. The plasma frequency is Drude's, unscreened. All electrons are taken to have one mean free path λ, which isn't calculated. Correlations that make electrons heavier are left out."], "values": {"plasma_frequency_eV": 4.06, "rms_fermi_velocity_1e5_m_per_s": 5.43, "resistivity_times_mean_free_path_1e-16_ohm_m2": 17.2, "lowest_plasma_frequency_eV": 3.43, "highest_plasma_frequency_eV": 4.37, "resistivity_times_mean_free_path_along_best_axis_1e-16_ohm_m2": 14.8, "resistivity_times_mean_free_path_along_worst_axis_1e-16_ohm_m2": 23.6}, "structure": {"cell": {"a": 12.544, "b": 5.291, "c": 7.932, "beta": 127.4}, "sites": [["Sr", "4i", 0.276, 0, 0.7102], ["Cu", "4i", 0.228, 0, 0.0614], ["Cu", "4i", 0.3869, 0, 0.4397], ["Zn", "2a", 0, 0, 0], ["Zn", "8j", 0.0464, 0.2515, 0.7624]], "relaxed_in": "r²SCAN", "starting_structure": "a calculated one from the Alexandria database"}, "ground_state": {"method": "r²SCAN", "program": "dft", "energy_above_hull_meV_per_atom": 92, "magnetic_order": "none"}, "notes_on_the_results": {"notes": ["The plasma frequency is 4.37 eV along b, 4.31 at 4° from the normal to the ab plane and 3.43 at 4° from a, with a root mean square of 4.06. On their own k-mesh, these sums have 0.41 states per eV and atom at the Fermi level.", "The resistivity times λ is 14.8 × 10⁻¹⁶ Ω m² along b, 15.5 at 4° from the normal to the ab plane and 23.6 at 4° from a, with a harmonic mean of 17.2."]}, "run_times": {"this_property": ["r²SCAN single point with band energies, 14 runs (11 atoms, 240 k-points): from 17 s (bands at 320 k-points) to 40 s (bands at 1,112 k-points) on 16 vCPUs, summing to 5.8 min.", "BoltzTraP2, band interpolation and Boltzmann transport, 4 runs (11 atoms, 6 bands): from 7 s (106 irreducible k-points) to 18 s (2,008 irreducible k-points) on 4 vCPUs, summing to 40 s.", "BoltzTraP2, band interpolation and Boltzmann transport (11 atoms, 6 bands, 5,560 irreducible k-points): 88 s on 32 vCPUs (AMD EPYC).", "Together these used 2.4 vCPU-hours."]}}